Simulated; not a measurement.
{"material": "ZrO2 with Y on 6.25% of the cation sites and V on 6.25% of the cation sites, stress-free", "series": ["ZrO2 with 2 Y on cation sites and 2 X on cation sites, in a cell of 32 formula units, stress-free: the element X changes", "Fluorite oxides with 2 Y on cation sites and 2 V on cation sites, in a cell of 32 formula units, stress-free: the host changes", "ZrO2 with 2 X on cation sites and 2 V on cation sites, in a cell of 32 formula units, stress-free: the element X changes", "ZrO2 with n Y on cation sites and n V on cation sites, in a cell of 32 formula units, stress-free: the number n changes"], "method": "Plane-wave PAW DFT in our DFT code, with static nuclei, in a neutral periodic cell of 32 formula units, Zr28Y2V2O64. Structures were searched with the learned potential PET-MAD, which also proposed the steps, and relaxed on r²SCAN+rVV10's forces at the k-point (¼, ¼, ¼). Values in r²SCAN, PBEsol and LDA are each relaxed again in that functional, on its own lattice, and HSE06's are single points on the r²SCAN+rVV10 structures. Energies, gaps and charges are taken on four k-points that include Γ, after a search for lower electronic states, which also tries spin in the main method, and in the others if the gap is narrow. A gap is between the last filled and the first empty level there, a defect's included. The smooth cutoff is centred at 570 eV, or 510 eV in HSE06. The cell's edges are free and its angles held, but for the monoclinic phase's own. The polar phase's long axis is a, its polar and spacer layers alternate along b, and its polar axis is c. Space groups are those of the pure oxides. Each phase was tested for a plateau by relaxing its atoms further, towards 0.001 eV/Å, and then its cell if they moved, and any fall of over 0.5 meV per formula unit was kept. The cations are in one fixed quasi-random arrangement. Coordinations are Hoppe's effective ones, with their weighted bond lengths. The search for the tetragonal phase leans against forms in which Hf and Zr lose their eighth bond, and of two searches for a sevenfold phase, one that keeps it whole is preferred to one that half collapses. Two cells' levels are lined up by the mean electrostatic potential at their O atoms. There is no vibrational, surface or interface energy.", "known_errors": ["The checks against measurements give mean differences, for r²SCAN+rVV10 unless another method is named. Our marks were set beforehand. A value's is in brackets, and changes between compositions or stresses have to be within 50% of their size, with 80% going the right way.", "The polar phase's lattice constants, against measured ones of HfO2 with Ce, Y or Zr and of ZrO2: 0.6% off on 16 values (mark 1%). This met our marks.", "The HSE06 gap, against a film of Hf0.5Zr0.5O2: 6% too high on 1 value (mark 10%). This met our marks.", "The tetragonal phase's energy over the monoclinic's at 0 K, against the heats of that change in hot HfO2 and ZrO2: 28% too high on 2 values (mark 30%); the change is 98% off. This missed our marks.", "Whether the dopants with which one lab found a high remanent polarisation (Y, La, Sr, Ba, Nd, Sm and Er) favour polar over monoclinic HfO2, at 6.25%, more than those with a low one (Al, Ga, In, Mg, Co and Ni): 42 of 42 pairs go the right way. This met our marks. The order within either group wasn't tested.", "Which way HfO2's phases move with more Y, Sr, Ba, Mg or Ce, against experiment: 5 of 6 go the right way. This met our marks. The wrong one is Mg's.", "Other dopants weren't checked, nor the effects of vacancies or strain.", "VASP's r²SCAN+rVV10 differs by 6% on 23 energies (of 36 meV per formula unit on average).", "In undoped crystals, on 33 energies (of 47 meV per formula unit on average), the differences from the RPA are 6% for r²SCAN+rVV10, 33% for r²SCAN, 13% for PBEsol, 35% for LDA and 50% for HSE06.", "A doped cell's stress-free phases are searched twice, the second time harder. So a lower form may remain.", "Another quasi-random arrangement of the dopants changed 84 energies between phases by 24% on average, and 28 meV per formula unit at most."], "energy_over_the_polar_phase_meV_per_formula_unit": {"monoclinic (P2₁/c)": {"r²SCAN+rVV10": -22.4, "r²SCAN": -35.6, "PBEsol": -40.2, "LDA": -29.1, "HSE06": -47.3, "methods_agree_on_the_sign": "yes"}, "antipolar orthorhombic (Pbca)": {"r²SCAN+rVV10": 6.5, "r²SCAN": 17.4, "PBEsol": 5.8, "LDA": -3.1, "HSE06": 28.1, "methods_agree_on_the_sign": "no"}, "tetragonal (P4₂/nmc)": {"r²SCAN+rVV10": -37.9, "r²SCAN": -32.4, "PBEsol": -32.7, "LDA": -46.6, "HSE06": -33.5, "methods_agree_on_the_sign": "yes"}}, "lowest_of_these": {"r²SCAN+rVV10": "tetragonal", "r²SCAN": "monoclinic", "PBEsol": "monoclinic", "LDA": "tetragonal", "HSE06": "monoclinic"}, "r²SCAN+rVV10_over_the_polar_phase_in_two_other_quasi_random_arrangements_searched_once_meV_per_formula_unit": [{"monoclinic": -15.6, "antipolar": 10.0, "tetragonal": -36.8}, {"monoclinic": -14.8, "antipolar": -0.3, "tetragonal": -8.1}], "changes": {"from": "ZrO2, stress-free", "the monoclinic (P2₁/c) phase's energy over the polar phase's, in meV per formula unit": {"r²SCAN+rVV10": 11.8, "r²SCAN": 14.8, "PBEsol": 12.5, "LDA": 10.4, "HSE06": 15.4, "methods_agree_on_the_sign": "yes"}, "the antipolar orthorhombic (Pbca) phase's energy over the polar phase's, in meV per formula unit": {"r²SCAN+rVV10": 20.3, "r²SCAN": 27.4, "PBEsol": 17.0, "LDA": 10.1, "HSE06": 35.5, "methods_agree_on_the_sign": "yes"}, "the tetragonal (P4₂/nmc) phase's energy over the polar phase's, in meV per formula unit": {"r²SCAN+rVV10": -64.7, "r²SCAN": -62.8, "PBEsol": -58.7, "LDA": -56.7, "HSE06": -65.2, "methods_agree_on_the_sign": "yes"}, "the polar phase's gap, in eV": {"r²SCAN+rVV10": -2.18, "r²SCAN": -2.08, "PBEsol": -2.06, "LDA": -2.14, "HSE06": -2.12, "methods_agree_on_the_sign": "yes"}, "the polar phase's last filled and first empty levels, in eV": {"HSE06": [0.02, -2.1]}}, "phases": {"polar orthorhombic (Pca2₁)": {"search": "PET-MAD relaxed 51 starts, of which 51 kept this phase, and r²SCAN+rVV10 refined 5.", "r²SCAN+rVV10": {"a_b_c_A": [5.311, 5.065, 5.095], "volume_per_cation_site_A3": 34.27, "by_element": {"Y": {"coordination": 6.7, "bond_A": 2.264, "bader_charge_e": 2.25}, "Zr": {"coordination": 6.4, "bond_A": 2.133, "bader_charge_e": 2.69}, "V": {"coordination": 4.6, "bond_A": 1.832, "bader_charge_e": 2.36}, "O": {"coordination": 3.1, "bond_A": 2.106, "bader_charge_e": -1.32}}, "mean_anion_shifts_from_fluorite_A": {"tetragonal_along_a": 0.376, "polar_along_c": 0.217, "antipolar_along_c": 0.229}, "rms_shift_from_the_pure_phase_A": 0.19}, "r²SCAN": {"a_b_c_A": [5.334, 5.079, 5.108]}, "PBEsol": {"a_b_c_A": [5.287, 5.05, 5.084]}, "LDA": {"a_b_c_A": [5.234, 5.012, 5.044]}, "gap_eV": {"r²SCAN+rVV10": 2.22, "r²SCAN": 2.32, "PBEsol": 1.81, "LDA": 1.76, "HSE06": 3.4}}, "monoclinic (P2₁/c)": {"search": "PET-MAD relaxed 51 starts, of which 51 kept this phase, and r²SCAN+rVV10 refined 2.", "r²SCAN+rVV10": {"a_b_c_A": [5.353, 5.129, 5.197], "angles_deg": [90.0, 90.0, 98.6], "volume_per_cation_site_A3": 35.27, "by_element": {"Y": {"coordination": 6.6, "bond_A": 2.254, "bader_charge_e": 2.24}, "Zr": {"coordination": 6.5, "bond_A": 2.135, "bader_charge_e": 2.68}, "V": {"coordination": 4.3, "bond_A": 1.817, "bader_charge_e": 2.36}, "O": {"coordination": 3.2, "bond_A": 2.106, "bader_charge_e": -1.32}}}, "r²SCAN": {"a_b_c_A": [5.383, 5.149, 5.195], "angles_deg": [90.0, 90.0, 98.7]}, "PBEsol": {"a_b_c_A": [5.336, 5.121, 5.189], "angles_deg": [90.0, 90.0, 99.0]}, "LDA": {"a_b_c_A": [5.271, 5.074, 5.163], "angles_deg": [90.0, 90.0, 99.0]}, "gap_eV": {"r²SCAN+rVV10": 2.19, "r²SCAN": 2.24, "PBEsol": 1.89, "LDA": 1.87, "HSE06": 3.33}, "last_filled_and_first_empty_levels'_shifts_from_the_polar_phase_eV": {"HSE06": [0.03, -0.04]}}, "antipolar orthorhombic (Pbca)": {"search": "PET-MAD relaxed 51 starts, of which 51 kept this phase, and r²SCAN+rVV10 refined 2.", "r²SCAN+rVV10": {"a_b_c_A": [5.249, 5.025, 5.082], "volume_per_cation_site_A3": 33.51, "by_element": {"Y": {"coordination": 6.8, "bond_A": 2.264, "bader_charge_e": 2.25}, "Zr": {"coordination": 6.7, "bond_A": 2.145, "bader_charge_e": 2.69}, "V": {"coordination": 5.7, "bond_A": 1.939, "bader_charge_e": 2.35}, "O": {"coordination": 3.3, "bond_A": 2.126, "bader_charge_e": -1.32}}}, "r²SCAN": {"a_b_c_A": [5.261, 5.041, 5.099]}, "PBEsol": {"a_b_c_A": [5.237, 5.016, 5.071]}, "LDA": {"a_b_c_A": [5.197, 4.979, 5.027]}, "gap_eV": {"r²SCAN+rVV10": 2.04, "r²SCAN": 2.0, "PBEsol": 1.78, "LDA": 1.8, "HSE06": 3.19}, "last_filled_and_first_empty_levels'_shifts_from_the_polar_phase_eV": {"HSE06": [-0.06, -0.27]}}, "tetragonal (P4₂/nmc)": {"search": "PET-MAD relaxed 51 starts, of which 51 kept this phase, and r²SCAN+rVV10 refined 2.", "r²SCAN+rVV10": {"a_b_c_A": [5.196, 5.118, 5.089], "volume_per_cation_site_A3": 33.83, "by_element": {"Y": {"coordination": 7.7, "bond_A": 2.313, "bader_charge_e": 2.27}, "Zr": {"coordination": 6.5, "bond_A": 2.146, "bader_charge_e": 2.7}, "V": {"coordination": 4.0, "bond_A": 1.744, "bader_charge_e": 2.32}, "O": {"coordination": 3.0, "bond_A": 2.1, "bader_charge_e": -1.32}}, "rms_shift_from_the_pure_phase_A": 0.21, "share_of_Hf_and_Zr_with_eight_bonds_of_those_that_vacancies_allow": 0.89}, "r²SCAN": {"a_b_c_A": [5.224, 5.127, 5.101]}, "PBEsol": {"a_b_c_A": [5.174, 5.108, 5.077]}, "LDA": {"a_b_c_A": [5.085, 5.089, 5.035]}, "gap_eV": {"r²SCAN+rVV10": 2.82, "r²SCAN": 2.88, "PBEsol": 2.5, "LDA": 2.38, "HSE06": 3.98}, "last_filled_and_first_empty_levels'_shifts_from_the_polar_phase_eV": {"HSE06": [-0.09, 0.49]}}, "non-polar orthorhombic (Pbcn)": {"search": "PET-MAD relaxed 59 starts, of which 35 kept this phase, and r²SCAN+rVV10 refined 5.", "not_found": "In r²SCAN+rVV10 it relaxed to a structure nearer to the tetragonal phase. It ended 0.21 Å rms from the pure tetragonal phase, with 0 atoms over 0.7 Å from its sites, and 11% of the way to the monoclinic phase. That end lies at -37.9 meV per formula unit from the polar phase."}}, "r²SCAN+rVV10_structure_of_the_polar_phase": {"cell_A": [[10.621, 0.0, 0.0], [0.0, 10.131, 0.0], [0.0, 0.0, 10.191]], "fractional_positions": {"Y": "0.0134 0.0092 0.0030; 0.5135 0.5053 0.4980", "Zr": "0.0153 0.0070 0.4996; 0.9833 0.2449 0.2537; 0.9882 0.2408 0.7474; 0.0131 0.5040 0.0055; 0.0124 0.5053 0.5022; 0.9907 0.7411 0.2545; 0.9865 0.7416 0.7506; 0.2364 0.0104 0.2482; 0.2344 0.0055 0.7509; 0.2628 0.2423 0.9937; 0.2687 0.2340 0.4976; 0.2373 0.5047 0.7529; 0.2621 0.7409 0.0045; 0.2627 0.7404 0.4988; 0.5131 0.0139 0.0044; 0.5128 0.9985 0.4948; 0.4999 0.2499 0.2569; 0.4866 0.2392 0.7489; 0.5112 0.5166 0.9862; 0.4905 0.7457 0.2428; 0.7396 0.0099 0.2489; 0.7444 0.0013 0.7579; 0.7632 0.2494 0.9981; 0.7610 0.2400 0.5039; 0.7334 0.5116 0.2413; 0.7380 0.5061 0.7438; 0.7710 0.7496 0.9970; 0.7649 0.7377 0.4940", "V": "0.2223 0.4996 0.2642; 0.4674 0.7533 0.7560", "O": "0.1418 0.1529 0.1310; 0.1149 0.1426 0.3766; 0.1389 0.1387 0.6244; 0.1224 0.1509 0.8721; 0.0654 0.4159 0.1890; 0.1819 0.4064 0.4116; 0.0749 0.4017 0.6707; 0.1786 0.4085 0.9277; 0.1562 0.6293 0.1432; 0.1076 0.6415 0.3854; 0.1450 0.6371 0.6309; 0.1047 0.6428 0.8865; 0.0838 0.8958 0.1778; 0.1832 0.9052 0.4238; 0.0703 0.9028 0.6692; 0.1831 0.9003 0.9158; 0.3910 0.1372 0.1273; 0.3670 0.0937 0.3773; 0.3889 0.1049 0.6256; 0.3642 0.1039 0.8790; 0.3066 0.3886 0.1803; 0.4233 0.3290 0.4186; 0.3245 0.3494 0.6639; 0.4231 0.3495 0.9154; 0.4055 0.6331 0.1079; 0.3421 0.6012 0.3555; 0.3983 0.6264 0.6366; 0.3526 0.6130 0.8747; 0.3344 0.8675 0.1543; 0.4292 0.8318 0.4213; 0.3189 0.8440 0.6735; 0.4307 0.8442 0.9025; 0.6403 0.1436 0.1259; 0.6124 0.1339 0.3768; 0.6390 0.1152 0.6270; 0.6100 0.1449 0.8787; 0.5636 0.4101 0.1623; 0.6776 0.3862 0.3978; 0.5839 0.3833 0.6681; 0.6780 0.4134 0.9210; 0.6444 0.6413 0.1065; 0.6164 0.6438 0.3580; 0.6600 0.6183 0.6048; 0.5904 0.6489 0.8433; 0.5750 0.9095 0.1719; 0.6768 0.9018 0.4221; 0.5589 0.8663 0.6771; 0.6740 0.9103 0.9276; 0.8823 0.1182 0.1327; 0.8621 0.1085 0.3796; 0.8910 0.1054 0.6275; 0.8583 0.1177 0.8728; 0.8259 0.3557 0.1634; 0.9304 0.3399 0.4285; 0.8258 0.3439 0.6691; 0.9319 0.3463 0.9208; 0.8950 0.6192 0.1225; 0.8626 0.6019 0.3723; 0.8974 0.6094 0.6251; 0.8562 0.6087 0.8744; 0.8285 0.8518 0.1670; 0.9305 0.8448 0.4201; 0.8150 0.8424 0.6670; 0.9175 0.8504 0.9038"}}, "run_times": ["one phase's search with PET-MAD, and its r²SCAN+rVV10 relaxations in our DFT code, 20 runs (96 atoms): 163 to 975 s each on 8 vCPUs (AMD EPYC, AMD EPYC 9755, Intel Xeon).", "tighter r²SCAN+rVV10 relaxations of the phases in our DFT code, 12 runs (96 atoms): 44 to 88 s each on 8 vCPUs (AMD EPYC 9755, Intel Xeon 6975P-C).", "r²SCAN+rVV10 single points in our DFT code, with a search for lower electronic states and Bader charges (96 atoms): 2,628 s on 8 vCPUs (AMD EPYC 9755).", "the phases, bands and saddle relaxed again in r²SCAN, in our DFT code, with steps from PET-MAD (96 atoms): 2,298 s on 8 vCPUs (AMD EPYC 9755).", "tighter r²SCAN relaxations of the phases in our DFT code (96 atoms): 328 s on 8 vCPUs (AMD EPYC 9755).", "r²SCAN single points in our DFT code, with a search for lower electronic states (96 atoms): 779 s on 8 vCPUs (AMD EPYC 9755).", "the phases, bands and saddle relaxed again in PBEsol, in our DFT code, with steps from PET-MAD (96 atoms): 1,920 s on 8 vCPUs (AMD EPYC 9755).", "tighter PBEsol relaxations of the phases in our DFT code (96 atoms): 167 s on 8 vCPUs (AMD EPYC 9755).", "PBEsol single points in our DFT code, with a search for lower electronic states (96 atoms): 201 s on 8 vCPUs (AMD EPYC 9755).", "the phases, bands and saddle relaxed again in LDA, in our DFT code, with steps from PET-MAD (96 atoms): 2,092 s on 8 vCPUs (AMD EPYC 9755).", "tighter LDA relaxations of the phases in our DFT code (96 atoms): 172 s on 8 vCPUs (AMD EPYC 9755).", "LDA single points in our DFT code, with a search for lower electronic states (96 atoms): 146 s on 8 vCPUs (AMD EPYC 9755).", "HSE06 single points in our DFT code, with a search for lower electronic states (96 atoms): 58 s on one H100.", "r²SCAN+rVV10 single points in our DFT code, with a search for lower electronic states, 2 runs (96 atoms): 178 to 180 s each on 8 vCPUs (AMD EPYC 9755)."]}